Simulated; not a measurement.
{"formula": "Cs3AlGe2O7", "space_group": "C2/c", "property": "Seebeck coefficient against doping and temperature", "of": {"carriers": "electrons"}, "method": {"name": "Boltzmann equation at a constant relaxation time, on r²SCAN's bands with spin–orbit coupling", "program": "The DFT code and BoltzTraP2 26.3.1", "known_error": "In our only tests with gaps over 1 eV in r²SCAN, on three oxides and TiCoSb, whose gaps reach 2.2 eV, it fell short of all 14 measured coefficients, typically by a third. Our checks add no k-points between the lines that a note describes, so a value can occasionally be off by several times what they show, above all where many bands cross near an edge, as in a supercell."}, "notes": ["Each mass is that of one parabolic band with as many electrons and the same conductivity or Seebeck coefficient.", "The values without an axis are for grains of all orientations side by side. In so low a symmetry the axes are the conductivity's principal ones, which are found anew at each doping and temperature.", "While one sign of carrier conducts, the coefficient depends on how the relaxation time changes with energy, and not on its length. The second set of values has scattering in proportion to the density of states, which in doped crystals missed measurements by more, nearly always falling short, and sometimes had the wrong sign.", "The highest power factor is sought among the dopings of 10¹⁷ to 10²¹ per cm³ that give the coefficient the carriers' own sign, and leave the Fermi level within 0.5 eV of the gap.", "Doping only moves the Fermi level in the static crystal's bands, which is crude at 10²¹ per cm³. Phonon drag and polarons are left out, and whether the crystal can be so doped or so heated isn't calculated.", "The remaining notes are on the crystal's structure and ground state.", "The gap in r²SCAN is typically 20 to 30% too narrow, by our tests."], "caution": "Some of these results are doubtful; see the notes after them.", "structure": {"cell": {"a": 9.684, "b": 17.272, "c": 7.657, "beta": 126.72}, "sites": [["Cs", "4e", 0, 0.0125, 0.25], ["Cs", "8f", 0.2112, 0.1956, 0.7307], ["Al", "4e", 0, 0.4415, 0.25], ["Ge", "8f", 0.1618, 0.4009, 0.7388], ["O", "4e", 0, 0.6444, 0.25], ["O", "8f", 0.1005, 0.3788, 0.476], ["O", "8f", 0.1403, 0.1361, 0.0607], ["O", "8f", 0.158, 0.4979, 0.2661]], "relaxed_in": "r²SCAN", "starting_structure": "a measured one from the Crystallography Open Database"}, "values": {"net_doping_per_cm3": [1e+18, 1e+19, 1e+20, 1e+21], "seebeck_coefficient_microvolt_per_K": {"300 K": [-384, -195, -59, null], "600 K": [-474, -279, -110, null], "900 K": [-527, -331, -150, null]}, "seebeck_coefficient_with_scattering_by_density_of_states_microvolt_per_K": {"300 K": [-338, -154, -36, null], "600 K": [-426, -232, -74, null], "900 K": [-476, -281, -106, null]}, "seebeck_coefficient_by_axis_microvolt_per_K": {"best conducting": {"300 K": [-384, -195, -60, null], "600 K": [-474, -280, -111, null], "900 K": [-529, -332, -152, null]}, "second": {"300 K": [-384, -195, -59, null], "600 K": [-474, -279, -110, null], "900 K": [-527, -330, -149, null]}, "third": {"300 K": [-383, -194, -59, null], "600 K": [-473, -278, -110, null], "900 K": [-526, -330, -149, null]}}, "conductivity_over_relaxation_time_1e18_per_ohm_m_s": {"300 K": [0.065, 0.64, 6.1, null], "600 K": [0.063, 0.62, 6.0, null], "900 K": [0.061, 0.6, 5.8, null]}, "conductivity_over_relaxation_time_by_axis_1e18_per_ohm_m_s": {"best conducting": {"300 K": [0.067, 0.67, 6.3, null], "600 K": [0.065, 0.65, 6.2, null], "900 K": [0.063, 0.63, 6.1, null]}, "second": {"300 K": [0.066, 0.65, 6.2, null], "600 K": [0.064, 0.63, 6.0, null], "900 K": [0.061, 0.61, 5.9, null]}, "third": {"300 K": [0.062, 0.61, 5.7, null], "600 K": [0.059, 0.59, 5.6, null], "900 K": [0.057, 0.57, 5.4, null]}}, "fermi_level_above_the_conduction_band_bottom_eV": {"300 K": [-0.05, 0.02, 0.17, null], "600 K": [-0.15, -0.03, 0.16, null], "900 K": [-0.28, -0.1, 0.14, null]}, "conductivity_mass_in_electron_masses": {"300 K": [0.43, 0.44, 0.46, null], "600 K": [0.45, 0.45, 0.47, null], "900 K": [0.47, 0.47, 0.49, null]}, "seebeck_mass_in_electron_masses": {"300 K": [0.42, 0.43, 0.43, null], "600 K": [0.43, 0.43, 0.44, null], "900 K": [0.43, 0.43, 0.44, null]}, "highest_power_factor_over_relaxation_time_1e10_W_per_m_K2_s": {"300 K": 2.7, "600 K": 7.4, "900 K": 13}, "doping_at_that_power_factor_per_cm3": {"300 K": 2e+19, "600 K": 7e+19, "900 K": 1e+20}, "seebeck_coefficient_at_that_power_factor_microvolt_per_K": {"300 K": -135, "600 K": -134, "900 K": -140}, "gap_of_these_bands_eV": 4.29}, "ground_state": {"method": "r²SCAN", "program": "dft", "energy_above_hull_meV_per_atom": 0, "magnetic_order": "none"}, "notes_on_the_results": {"notes": ["The bands have a gap of 4.29 eV, against a gap of 4.29 eV without spin–orbit coupling.", "Within 0.3 eV of their bottom, the conduction bands have minima at Γ (one valley).", "The sums count the calculated bands' states within 1.2 eV of the band edges, with BoltzTraP2's limit on the Fermi function's argument (fd._FD_XMAX) set to 60. For the second set, our script finds the mean squared velocity at each energy in bins of 0.005 meV, on up to eight randomly shifted k-meshes.", "BoltzTraP2 interpolated the bands from 338 k-points that symmetry leaves distinct, and misses further points near the edges by about 1 meV. The crystal's lattice planes lie up to 8.6 Å apart, so each k-point near a band edge was put on a line of 12 across the zone, at right angles to those planes. As a check, the sums were repeated with lines of half as many, and with a Fourier series that is smoother from one line to the next, each time with other random shifts. That changes the given tables of Seebeck coefficients and conductivities by 2% or less, with a coefficient's size taken as at least 86 μV/K and at most 500.", "A null Seebeck coefficient at one doping is where the Fermi level would lie over 0.5 eV beyond the gap, which wasn't calculated."]}, "run_times": {"this_property": ["r²SCAN+SOC single point with band energies, 3 runs (26 atoms, 3×3×3 k-mesh): from 93 s (bands at 26 k-points) to 1.9 min (bands at 67 k-points) on 16 vCPUs (Intel Xeon), summing to 5.0 min.", "r²SCAN+SOC single point with band energies, 2 runs (26 atoms, 3×3×3 k-mesh): 92 s (bands at 119 k-points) and 3.5 min (bands at 118 k-points) on 16 vCPUs (Intel Xeon).", "BoltzTraP2, band interpolation and Boltzmann transport, 3 runs (26 atoms, 15 bands): from 19 s (338 irreducible k-points) to 23 s (249 irreducible k-points) on 4 vCPUs (AMD EPYC), summing to 63 s.", "BoltzTraP2, band interpolation and search for valleys (26 atoms, 15 bands, 107 irreducible k-points): 2 s on 4 vCPUs (AMD EPYC).", "Together these used 2.8 vCPU-hours."]}}